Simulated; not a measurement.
{"film": "amorphous Ga–Zn oxide (Ga:Zn = 2:1)", "defect": "an oxygen vacancy", "method": "Plane-wave PAW DFT in VASP 6.6.1, with the potentials In_d, Ga_d_GW, Zn, O and H, at 450 eV, in a periodic amorphous cell of about 72 metal atoms, made self-consistent at the one k-point (¼, ¼, ¼). Each run begins with a rough one in PBEsol, which in a charged cell gives a BRMIX warning, as it starts from neutral atoms. Every run is a single point at a structure that r²SCAN relaxed in our DFT code, in a cell that a learned potential had quenched. A defect's structure is a minimum from a search about one site. It needn't be the lowest there, nor its charge the stable one. The cell has one defect for about 100 O, and a uniform background cancels any charge. Its O are matched to the perfect film's by the least movement, which also names any vacant site, and a distance from the defect is from the nearest of that site and its H. r²SCAN and LAK are meta-GGAs, and HSE06 is a screened hybrid. A hyperfine coupling, as ESR or ENDOR sees it, is between the cell's one unpaired electron and a nucleus, with the atoms at rest, scalar relativity and no spin–orbit coupling. It has an isotropic (Fermi contact) part and a dipolar one, and its principal values include both. The core's polarisation is included for O, and left out for the metals. The nuclear g-factors are 5.586 for ¹H, −0.758 for ¹⁷O, 1.231 for ¹¹⁵In, 1.344 for ⁶⁹Ga and 0.350 for ⁶⁷Zn, from PySCF's table. An atom's spin is that within its own sphere, so the atoms' spins add up to less than one, and H's small sphere holds only about 37% of a neutral H atom's. The spread is the share of the atoms over which the spin lies, by the participation ratio of their spins' sizes. The pattern's standard deviation is that in field of all the ESR lines together, resolved splittings included, from the couplings of all the cell's In, Ga and H, taken as those isotopes, over all directions, at a g of 2 and in a much greater field. It isn't one line's width, and where one nucleus gives most of it, ESR may see separate lines. In, Ga and Zn count as bonded to O within 2.65, 2.35 and 2.5 Å, and to H within 2.45, 2.2 and 2.25, and H to O within 1.3.", "film's_making": "The film is modelled by 8 cubic, periodic and stoichiometric cells of 168 atoms, with no surface and no hydrogen of their own. A learned potential cooled each from a melt, at 10 K/ps from 1,900 to 700 K, at no pressure. r²SCAN relaxed the cells to zero pressure, though a cube keeps a shear stress of about 1 GPa, and aged them: it put a vacancy (neutral, and +2) or a proton at each O, or a hydride beside each metal atom, relaxed, undid that and relaxed again, and kept any form that was over 0.04 eV lower with no O–O or metal–metal bond. A wider search can still find lower ones. A sputtered or ALD film isn't made so, and its structure may differ.", "known_errors": "Such a form is almost never the stable one, and many sites have none. Of about 2,100, 99% lay over the mean of the two neighbouring charges in HSE06, and a neutral H atom by 1.7 to 3.2 eV. In eight small radicals in r²SCAN, each element's largest principal values were on average within 3% of those of PySCF with all electrons. In another, whose spin lies in a p orbital of O, r²SCAN's isotropic part there was 50% too large, and HSE06's 4%. At a Zn with spin in its d shell, the core's term that is left out can exceed the isotropic coupling. In six defects' cells in r²SCAN, four k-points moved the largest isotropic coupling by at most 3%, though in three the gap closed, so a larger cell, which wasn't tried, might not hold the electron so. LAK's and HSE06's values are at r²SCAN's structure, and would differ at their own. No second code has repeated a film.", "lab_check": "Against the largest principal values at ten nuclei, of interstitial Zn in ZnSe, H in CaF₂, muonium in MgO and the radicals ZnH, GaO and InO, HSE06's median miss was 5%, with eight within 30%, which passes our bars of 15% and three quarters. r²SCAN's was 5%, and LAK's 6%. But the only Ga and In among them, in GaO and InO, were 46 and 68% too small in HSE06, 30 and 44% in r²SCAN, and 10 and 12% in LAK. We found no measured coupling of a vacancy, or in a film.", "series": "Hyperfine couplings: oxygen vacancies in amorphous Ga–Zn oxide (Ga:Zn = 2:1)", "cell": {"name": "cell 3, site 103", "atoms_with_no_defect": "Ga48 Zn24 O96", "side_Å": 12.69, "film's_density_g/cm³": 5.08}, "charge": "+1", "metals_about_the_vacant_site_in_the_perfect_film": "Ga2Zn", "atoms_within_4_Å_of_the_defect_or_described_below,_by_their_numbers_in_this_cell,_xyz_in_Å": "the vacant site: 0.00 0.00 0.00; Ga 6: -0.62 -1.81 0.15; Zn 57: 2.12 0.78 -0.30; Ga 30: -0.13 2.19 1.03; O 160: 0.76 2.49 -0.75; O 138: -1.19 -1.84 -1.61; O 163: 1.70 1.57 1.49; O 144: 2.68 -1.06 -0.07; Ga 42: -2.03 -0.29 -2.07; O 77: -0.66 1.38 2.61; O 85: -3.02 0.13 -0.55; O 162: -1.12 1.24 -2.64; O 111: 1.85 0.61 -2.53; O 158: 0.71 -3.11 0.46; O 112: 1.17 -1.32 2.71; Ga 41: 2.09 -2.15 1.32; O 88: -1.77 2.75 0.34; Ga 25: 0.55 1.99 -2.59; Zn 49: 1.05 0.55 3.10; O 102: -1.74 -2.63 1.47; Ga 11: -3.34 1.90 -0.03; Zn 52: -0.72 -3.05 -3.14; Zn 62: -0.75 -4.40 1.24", "electrons": "one more than O²⁻, OH⁻, H⁻ and H₂ need", "spin's_spread": {"r²SCAN": 0.027, "LAK": 0.029, "HSE06": 0.024}, "atom_with_the_most_spin_in_its_sphere": {"r²SCAN": "Ga 6", "LAK": "Ga 6", "HSE06": "Ga 6"}, "nuclei,_which_are_any_H_and_the_atoms_with_the_most_spin_or_contact_density": [{"nucleus": "⁶⁹Ga of atom 6", "neighbours": "O at 1.86, 1.88 and 1.91 Å; nearest metal Zn at 2.81 Å", "from_the_defect_Å": 1.92, "in_the_perfect_film": "O at 1.83, 1.85, 1.86 and 1.91 Å; nearest metal Zn at 2.78 Å", "moved_from_there_Å": 0.11, "spin_in_s,_p_and_d": {"r²SCAN": "0.132 0.111 0.005", "LAK": "0.136 0.109 0.004", "HSE06": "0.136 0.113 0.008"}, "isotropic_coupling_MHz": {"r²SCAN": 2579, "LAK": 2695, "HSE06": 2638}, "principal_values_MHz": {"r²SCAN": [2507, 2510, 2720], "LAK": [2619, 2621, 2844], "HSE06": [2563, 2565, 2784]}}, {"nucleus": "¹⁷O of atom 138", "neighbours_(and_how_many_O_each_metal_has)": "Ga at 1.82 Å (4 O), Ga at 1.86 Å (3 O), Zn at 2.00 Å (4 O)", "from_the_defect_Å": 2.72, "in_the_perfect_film": "Ga at 1.82 Å (4 O), Ga at 1.85 Å (4 O), Zn at 1.98 Å (4 O)", "moved_from_there_Å": 0.09, "spin_in_s,_p_and_d": {"r²SCAN": "0.008 0.063 0.000", "LAK": "0.008 0.068 0.000", "HSE06": "0.009 0.061 0.000"}, "isotropic_coupling_MHz": {"r²SCAN": -75, "LAK": -76, "HSE06": -75}, "principal_values_MHz": {"r²SCAN": [-62, -62, -101], "LAK": [-63, -63, -101], "HSE06": [-62, -63, -101]}}, {"nucleus": "¹⁷O of atom 158", "neighbours_(and_how_many_O_each_metal_has)": "Ga at 1.88 Å (3 O), Ga at 1.89 Å (4 O), Zn at 2.09 Å (4 O)", "from_the_defect_Å": 3.22, "in_the_perfect_film": "Ga at 1.86 Å (4 O), Ga at 1.89 Å (4 O), Zn at 2.09 Å (4 O)", "moved_from_there_Å": 0.16, "spin_in_s,_p_and_d": {"r²SCAN": "0.003 0.051 0.000", "LAK": "0.003 0.052 0.000", "HSE06": "0.004 0.051 0.000"}, "isotropic_coupling_MHz": {"r²SCAN": -29.6, "LAK": -31.4, "HSE06": -29.0}, "principal_values_MHz": {"r²SCAN": [-18.8, -19.2, -50.9], "LAK": [-21.2, -21.4, -51.4], "HSE06": [-17.9, -18.5, -50.6]}}, {"nucleus": "⁶⁷Zn of atom 52", "neighbours": "O at 1.92, 1.97, 2.00 and 2.02 Å; nearest metal Zn at 3.08 Å", "from_the_defect_Å": 4.44, "in_the_perfect_film": "O at 1.93, 1.98, 1.98 and 2.02 Å; nearest metal Zn at 3.10 Å", "moved_from_there_Å": 0.02, "spin_in_s,_p_and_d": {"r²SCAN": "0.005 0.003 0.002", "LAK": "0.005 0.003 0.002", "HSE06": "0.005 0.003 0.001"}, "isotropic_coupling_MHz": {"r²SCAN": 22.9, "LAK": 20.4, "HSE06": 20.3}, "principal_values_MHz": {"r²SCAN": [21.9, 22.2, 24.8], "LAK": [19.3, 19.6, 22.3], "HSE06": [19.4, 19.6, 21.9]}}, {"nucleus": "⁶⁹Ga of atom 30", "neighbours": "O at 1.85, 1.86, 1.99, 2.02 and 2.05 Å; nearest metal Ga at 2.72 Å", "from_the_defect_Å": 2.43, "in_the_perfect_film": "O at 1.85, 1.87, 1.89, 2.05 and 2.07 Å; nearest metal Zn at 2.72 Å", "moved_from_there_Å": 0.59, "spin_in_s,_p_and_d": {"r²SCAN": "0.003 0.003 0.002", "LAK": "0.002 0.002 0.002", "HSE06": "0.002 0.003 0.002"}, "isotropic_coupling_MHz": {"r²SCAN": 49.8, "LAK": 36.5, "HSE06": 38.4}, "principal_values_MHz": {"r²SCAN": [46.8, 46.8, 55.7], "LAK": [33.7, 33.7, 42.1], "HSE06": [35.3, 35.4, 44.7]}}, {"nucleus": "⁶⁷Zn of atom 62", "neighbours": "O at 1.93, 1.98, 2.04 and 2.09 Å; nearest metal Ga at 2.81 Å", "from_the_defect_Å": 4.63, "in_the_perfect_film": "O at 1.91, 1.97, 2.07 and 2.09 Å; nearest metal Ga at 2.78 Å", "moved_from_there_Å": 0.13, "spin_in_s,_p_and_d": {"r²SCAN": "0.002 0.000 0.003", "LAK": "0.002 0.000 0.003", "HSE06": "0.002 0.000 0.002"}, "isotropic_coupling_MHz": {"r²SCAN": 11.3, "LAK": 9.6, "HSE06": 9.7}, "principal_values_MHz": {"r²SCAN": [10.8, 11.3, 11.7], "LAK": [9.0, 9.6, 10.1], "HSE06": [9.4, 9.8, 10.0]}}], "ESR_pattern's_standard_deviation_mT": {"whole": {"r²SCAN": 103.1, "LAK": 107.7, "HSE06": 105.5}, "without_the_nucleus_that_adds_most": {"r²SCAN": 3.0, "LAK": 2.4, "HSE06": 2.3}}, "run_times": ["r²SCAN single point with spin, and hyperfine couplings, in VASP (167 atoms): 1,763 s on 16 vCPUs (AMD EPYC).", "LAK single point with spin, and hyperfine couplings, in VASP (167 atoms): 1,501 s on 16 vCPUs (AMD EPYC).", "HSE06 single point with spin, and hyperfine couplings, in VASP (167 atoms): 3,480 s on 32 vCPUs (AMD EPYC)."]}